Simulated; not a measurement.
{"material": "amorphous Si₈₈Al₁₂ oxynitride with 19% N", "family": "silicate, aluminate and oxynitride glasses", "design": {"Al": 12, "Mg": 0, "Sr": 0, "La": 0, "Y": 0, "Sc": 0, "Ta": 0, "Ti": 0, "nitrogen": 19}, "nominal_atomic_percent": {"Si": 31.75, "Al": 4.33, "O": 51.78, "N": 12.14}, "method": "A learned potential (a NEP fitted to r²SCAN) cooled 16 melts of about 401 atoms from 4137 K at 7 K/ps in LAMMPS. Anions were kept from pairing in the melts, and any percentage of N in the name is of the anions. The densities and neighbours are the potential's, at 300 K, over the 16 that stayed amorphous. The mean coordination counts the anions around a cation, which lie within 2.4 Å of Al and 2.1 Å of Si, or 0.1 Å more for nitrogen. The neighbours are counted in the same way. The rest are means over small cells, which the potential quenched faster. r²SCAN in the DFT code relaxed the atoms without spin, in a cell whose volume the potential had set, and HSE06 was run on the result. A gap lies between a cell's highest filled and lowest empty levels at Γ, so tail and defect states count. The formation energy is from the elements' crystals and O₂ and N₂ molecules, with no correction. The quench is many orders of magnitude faster than any real melt's, and the glass has no hydrogen or pores, so a deposited film may be denser or lighter. This composition may crystallise, unmix or lose nitrogen when it is really melted.", "check_against_measurements": {"summary": "This method's density was compared with 56 measurements on bulk silicate, aluminate and oxynitride glasses, of which 23 were new after the potential's last refit. It was 4% low on average and 11% low at worst, in the only glass with Ta, and a change between two glasses was off by 3.7% (root mean square). Only one glass had Ti, and every one with nitrogen also had Mg, Sr, Sc, Y or La. The number density is the same quantity over the known mean mass, so it has the same errors. No deposited film was compared, and nor was any gap, formation energy or coordination number.", "properties": {"density": {"bar": "met", "least_change_taken_as_resolved": "8%"}, "number density": {"bar": "met", "least_change_taken_as_resolved": "8%"}}}, "density_g_per_cm3": {"mean": 2.46, "standard_error": 0.01}, "atoms_per_nm3": {"mean": 73.801, "standard_error": 0.298}, "mean_coordination": {"mean": 4.003, "standard_error": 0.006}, "formation_energy_ev_per_atom": {"mean": -2.503, "standard_error": 0.008}, "r2scan_gap_ev": {"mean": 4.049, "standard_error": 0.164}, "hse06_gap_ev": {"mean": 5.017, "standard_error": 0.177}, "each_glass_density_g_per_cm3": [2.508, 2.522, 2.443, 2.38, 2.486, 2.475, 2.417, 2.454, 2.458, 2.458, 2.49, 2.487, 2.459, 2.441, 2.387, 2.486], "neighbours": {"Al": {"O": {"number": 3.134, "distance_angstrom": 1.798}, "N": {"number": 0.935, "distance_angstrom": 1.887}}, "Si": {"O": {"number": 2.968, "distance_angstrom": 1.632}, "N": {"number": 1.026, "distance_angstrom": 1.733}}}, "small_cells": {"asked": 6, "relaxed": 6, "with_hse06": 6, "whose_relaxation_ended_early": 0, "with_crystalline_order": 0}, "run_times": ["a learned potential's quench at 7 K/ps in LAMMPS, 4 melts to a run, 4 runs (399 to 402 atoms): 4,219 to 6,765 s each on 4 vCPUs (AMD EPYC).", "a learned potential's quench of 6 small cells in LAMMPS (80 atoms): 393 s on 4 vCPUs (AMD EPYC).", "r²SCAN relaxation, 6 runs (78 to 80 atoms): 20 to 34 s each on 16 vCPUs (Intel Xeon).", "r²SCAN single point, 6 runs (78 to 80 atoms): 6 to 9 s each on 16 vCPUs (Intel Xeon).", "HSE06 single point, 6 runs (78 to 80 atoms): 15 to 27 s each on 16 vCPUs (Intel Xeon)."]}